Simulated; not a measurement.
{"title": "Selective deposition: Hf(NMe₂)₄ [tetrakis(dimethylamido)hafnium] on a layer of the inhibitor APTES [(3-aminopropyl)triethoxysilane] on bare W(110)", "layer": {"each_molecule_binds_by": "APTES → SiC₇H₁₈NO₂* + C₂H₅O*", "molecules_in_the_full_cell": 2, "molecules_per_nm2": 1.3, "note": "The layer is taken as given here, whether or not it would form and last at a process's temperature."}, "notation": "A star marks what is bound to the surface, and an inhibitor's group is written as its formula in square brackets.", "series": [{"series": "Selective deposition: Hf(NMe₂)₄ [tetrakis(dimethylamido)hafnium] on a layer of APTES [(3-aminopropyl)triethoxysilane] on each surface", "what_changes": "the surface"}, {"series": "Selective deposition: each precursor on a layer of APTES [(3-aminopropyl)triethoxysilane] on bare W(110)", "what_changes": "the precursor"}, {"series": "Selective deposition: Hf(NMe₂)₄ [tetrakis(dimethylamido)hafnium] on a layer of each inhibitor on bare W(110)", "what_changes": "the inhibitor"}], "method": {"slab": "The slab was cut from the bulk crystal, with 4 atomic layers. The lowest 2 are held at the bulk's places. Its pattern was then repeated in a wider cell. Learned potentials proposed the layer's packing. For this record DFT relaxed all but the 42 held atoms of the slab's 158 (W₈₄Si₂C₁₈H₄₆N₂O₆), in a periodic cell of 12.94 by 12.94 Å at 118° (1.48 nm²) that is 30 Å high. Those atoms and that height are the full layer's.", "dft": "Plane-wave PAW DFT, with a cutoff of 540 eV (around which the plane waves fade out), a 2×2 mesh of k-points shifted from Γ by 0.5 and 0.5 of a step, Gaussian smearing of 0.2 eV and a dipole correction. Each gas is one molecule in a box, at the same cutoff. Structures were converged on r²SCAN+rVV10's own forces, to 0.05 eV/Å, or at worst 0.1, unless a doubt says otherwise, by our optimiser, in which a learned potential only chooses the next point. Each energy is then a single point with a search for lower electronic states, magnetic ones included. The values in optB88-vdW and rev-vdW-DF2 are such single points on r²SCAN+rVV10's structures, and not those methods' own minima or saddles.", "search": "The structures were proposed by the potential PET-MAD (PET-MAD-S 1.6, learned from r²SCAN without spin), with D3(BJ) added. For binding, the whole precursor was dropped on the layer from up to 32 starts, and the lowest were briefly annealed with the layer. A reaction's own start counts as bound too, unless the potential's way in to it has a hump that would hinder it. A lower start behind such a hump is noted, or listed as a reaction if it binds by over 1.8 eV. Each search's energies count from the lowest, in DFT, of a few forms of the layer alone, among them any lower one that it had itself made. These reactions were searched, unless a note says otherwise: the sort that is fastest on the clean face and up to two others, at the roomiest places that the layer leaves, and the likeliest of a few sorts of attack on the inhibitor. For each, the precursor was lowered into the layer from up to 32 starts, held with its bonds half made, and annealed. The lowest structures were climbed to saddles, or scanned along those bonds. Where the top was low, the precursor was also drawn back out by stages, to look for a higher point on its way in. DFT then converged the best path's top and its products, but didn't follow the path between them. A saddle has a negative curvature in DFT along the reacting bonds, and may have soft unstable motions besides. Where none was reached, the top is a structure that springs held, without the springs' energy, which can lie above or below the true saddle. Where the way in has a top too, the values are for the one whose free energy at 500 K is estimated to be higher, and each rate takes whichever is higher by its own method and temperature. A second learned potential also annealed some of the best structures, and its structure is used where DFT found that clearly lower. A lower pose or path, or another reaction altogether, may exist.", "states": "All of these are r²SCAN+rVV10's, unless a key names another method. An atom's number is its place in the cell, and a bonded neighbour is any atom within about 1.3 times the sum of the covalent radii, which at a saddle can be a mere contact. Energies count from the surface before the step, with any arriving gas far away. Atoms' moments are Hirshfeld's. The dipole is the whole cell's, and is positive where its positive end is on top. The room above a site is the mean distance to the inhibitors' nearest heavy atom from points 1.5, 3 and 4.5 Å above it, each counted up to 6 Å. Positions are those of the precursor and the atoms that hold it, with the vacuum along +z.", "rates": "Rates are by transition-state theory, from each named method's energies on r²SCAN+rVV10's structures, with a value for each temperature. The spread is the range of the methods' logarithms. rev-vdW-DF2 and optB88-vdW are close kin, so their agreement shows little. Gases are ideal, with their translation, rigid rotation, symmetry number and spin. Estimated vibrations come from a rule of ours, which turns a gas's rigid motions into soft vibrations and is fitted to calculated ones, so their prefactors are only typical ones. On 919 calculated states, most of them outside that fit, it misses the free energy's thermal part by 12% on average (about 13-fold in a rate at 280 °C), and by far more with bulky ligands, so it's shifted to match a like calculated state where there is one. For a bulky precursor that is bonded or reacting on an insulator's layer, that shift instead comes from fits of ours to how tightly its structure is held, made on about 4,000 calculated states. With each face left out in turn, they miss those states' thermal part by 5% on average (about threefold in a rate at 250 °C). They're less sure in the most crowded states, and at a top that is no saddle. On a conductor's layer the same fits are used, and are less sure, since they were made on insulators. They're corrected there by half of their mean miss on the clean face, for that precursor or else for others. Every site is taken to cover 0.2 nm², to match the calculated one, to ignore its neighbours and to trap each molecule that strikes it while it's empty. Desorption follows from that by detailed balance. “At once” marks a constant over kT/h, about 10¹³ s⁻¹, where this theory fails and no spread is given. A reaction's rate is how fast an unreacted site is converted for good, if that were its only reaction. A product can fall back until its by-product leaves, or until a further step uses it up, which is assumed to take a second. Only the time that a site spends unreacted is counted, so a rate can exceed that step's. An H atom that splits off an arriving molecule on a metal is assumed not to return. The rate includes the wait for a molecule, so it can't exceed the collisions, and methods that all reach that limit may still differ on the barrier. Tunnelling, other conformers and a weakly bound molecule's free gliding are left out, so the spread isn't the whole error. These are single steps on an ideal face, and not rates of growth."}, "known_errors": ["This method's transition states missed our check against measurements: r²SCAN+rVV10 put 18 of 19, mostly of small molecules on silicon and metals, lower against the gas than experiments do, and was off by 0.38 eV on average (76% of their mean size, or 3.7 decades in a rate at 250 °C), and rev-vdW-DF2 by 0.30 eV (59%). A second check judged r²SCAN+rVV10's mean errors by pass marks that we fixed beforehand. Its measurements are mostly of small molecules, and its desorptions mostly of weakly bound ones, near 200 K. The 55 free-energy barriers to desorption from metals were 22% off, mostly too high, which passes, but is no better than guessing one value for all (rev-vdW-DF2 was 30% off, mostly too low, and misses). Without Au and Ag r²SCAN+rVV10's error is 32%, which would miss. The 31 on bare oxides and graphite were 18% off, which passes (rev-vdW-DF2 was 29% off, and misses). The 20 prefactors of desorption were 1.5 decades off, mostly too high, which only just passes, but is no better than guessing one value for all. The 16 free-energy barriers to a first reaction on metals were 26% off, mostly too low, which misses (rev-vdW-DF2 was 26% off, mostly too low, and misses). The 14 free-energy barriers to a layer's decomposition on metals were 51% off, mostly too high, which misses, and is no better than guessing one value for all (rev-vdW-DF2 was 50% off, and misses). The worst was four times too high, in a perfect layer that left its fragments no free site, and 3 more layers gave no value. The 10 chances that a precursor reacts at a collision were 4.2 decades off, too high in 8, which misses, and is no better than guessing one value for all (rev-vdW-DF2 was 4.0 decades off, too high in 8, and misses). About half of those references are our estimates from the dose that saturates a face, whereas the calculation is for its best site. The 12 chances that H₂ or CH₄ reacts at a collision with a metal were 1.6 decades off, too high in 12, which passes (rev-vdW-DF2 was 1.0 decades off, too high in 10, and passes). The 43 full layers' densities were 27% off, which misses. On metals the outcome was right for 42 of 43 molecules that react on heating, and 18 of 27 that leave whole, which misses. Another 5 of its slowest cases hadn't ended. No rate was checked for a precursor of Mo, Ru or Hf, on a native oxide, or for any precursor on a layer.", "The layer is one packing in a small periodic cell, on an ideal slab, and a missing molecule repeats in every cell. A real layer has a range of gaps, and boundaries and dirt, and can spread aside to make room. A co-reactant can also change it, as by hydrolysing a silane's remaining ligands. So these numbers don't say whether a real film grows. No barrier in a layer has been checked against a measurement.", "Forty cases on layers were searched again, from another seed and with twice the effort. In r²SCAN+rVV10, 76 bound states moved by 0.06 eV on average (5% of the binding), and three were lower by 0.2 to 0.9 eV. 126 reactions' tops moved by 0.15 eV (13% of their mean distance from the gas's level): 12 were lower by 0.2 to 1.3 eV, and 14 higher by 0.2 to 1.0. So the fastest rate at 250 °C moved over a hundredfold on 17 of 75 faces. Both searches share their potentials and their rules for sites, and can miss the same path.", "Outside the rates, energies are electronic ones, extrapolated to no smearing, with no zero-point, thermal or entropy terms and no spin–orbit coupling. They hold for this slab and coverage, and the slab's size wasn't varied for this case.", "These are calculated steps on ideal slabs, and no forecast of whether or where a film grows, even where the methods agree. A rule that we built on such steps called 22 of 50 published cases of selective deposition rightly (44%), where always saying “no selectivity” gets 25."], "on_the_full_layer": {"the_layer_alone": {"room_above_the_roomiest_site_Å": 2.3, "work_function_eV": 2.38, "dipole_e_Å": 2.19}, "binding": {"value": {"quantity": "adsorption energy of the whole precursor, which is negative where it binds", "eV": {"r²SCAN+rVV10": -0.71, "optB88-vdW": -0.91, "rev-vdW-DF2": -0.62}, "agreement": "The slab's 3 methods with dispersion agree on the sign, and span 0.29 eV, or 41% of r²SCAN+rVV10's value."}, "held_by": "no bond or hydrogen bond, going by distances", "shortest_distances_Å": {"its H to an inhibitor's H": 2.2}, "height_of_its_Hf_above_the_undisturbed_layer's_highest_heavy_atom_Å": 2.2, "bader_charge_of_the_bound_molecule_e": 0.01, "notes": ["optB88-vdW's values are less sure, since the program warned of the bound precursor (density in vacuum).", "rev-vdW-DF2's values are less sure, since the program warned of the bound precursor (density in vacuum)."], "notes_on_the_results": {"doubts": ["The search met a form of the layer that lies 0.22 eV below the one that it was given, and its energies count from that."]}}, "reactions": [{"sort": "scission of one of its C–H bonds", "equation": "Hf(NMe₂)₄ → C₈H₂₃HfN₄* + H*, by C–H scission", "outcome": "DFT converged a saddle, which in the learned potential leads from the whole precursor to the products. On the way in between the inhibitors, the potential found no hump that lay above both its own top of the reaction and a level 1.1 eV under the gas.", "doubts": ["Some of these results are doubtful; see the notes after them."], "values": [{"quantity": "energy of the saddle, from the layer and the gas apart", "eV": {"r²SCAN+rVV10": 1.0, "optB88-vdW": 1.04, "rev-vdW-DF2": 1.32}, "agreement": "The slab's 3 methods with dispersion agree on the sign, and span 0.32 eV, or 32% of r²SCAN+rVV10's value."}, {"quantity": "barrier, from the bound precursor to the saddle", "eV": {"r²SCAN+rVV10": 1.71, "optB88-vdW": 1.95, "rev-vdW-DF2": 1.94}, "agreement": "The slab's 3 methods with dispersion span 0.24 eV, or 14% of r²SCAN+rVV10's value."}, {"quantity": "that top less the same reaction's on the clean face, each from its own reactants apart, in its own cell and at its own best site, which needn't be the same one", "eV": {"r²SCAN+rVV10": 4.62, "optB88-vdW": 3.96, "rev-vdW-DF2": 4.36}, "agreement": "The slab's 3 methods with dispersion agree on the sign, and span 0.66 eV, or 14% of r²SCAN+rVV10's value."}, {"quantity": "reaction energy with all the products on the surface, from the layer and the gas apart", "eV": {"r²SCAN+rVV10": 0.14, "optB88-vdW": 0.09, "rev-vdW-DF2": 0.42}, "agreement": "The slab's 3 methods with dispersion agree on the sign, and span 0.33 eV, or 236% of r²SCAN+rVV10's value."}], "states": [{"state": "the reaction's top", "energy_eV": 1.0, "lengths_Å": {"C189–H195": 1.73, "H195–W65": 1.94, "C189–W65": 2.75}, "height_of_its_Hf_above_the_undisturbed_layer's_highest_heavy_atom_Å": -0.2, "bonded_neighbours_Å": {"W65": "H195 1.94, 10 W at 2.71 to 3.20", "C189": "H193 1.09, H194 1.10, N188 1.38", "H195": "W65 1.94, W71 2.12"}, "bader_charges_e": {"W65": 0.15, "C189": 0.33, "H195": -0.31}, "work_function_eV": 2.22, "dipole_e_Å": 2.32}, {"state": "the products on the surface", "energy_eV": 0.14, "lengths_Å": {"C189–H195": 3.94, "H195–W65": 1.92, "C189–W65": 5.01}, "height_of_its_Hf_above_the_undisturbed_layer's_highest_heavy_atom_Å": 1.4, "bonded_neighbours_Å": {"W65": "H195 1.92, 10 W at 2.67 to 3.19", "C189": "H193 1.08, H194 1.09, N188 1.36", "H195": "W65 1.92, W71 2.03, W70 2.05"}, "bader_charges_e": {"W65": 0.13, "C189": 0.37, "H195": -0.51}, "moments_muB": {"cell": 0.95, "W65": 0.0, "C189": 0.49, "H195": 0.0}, "work_function_eV": 2.38, "dipole_e_Å": 2.18}], "notes_on_the_results": {"doubts": ["Its product has a HfC₈H₂₃N₄ with no bond to the face or the layer. Whether that would stay wasn't calculated.", "The search met a form of the layer that lies 0.22 eV below the one that it was given, and its energies count from that."]}}, {"sort": "scission of its Hf–NMe₂ bond", "equation": "Hf(NMe₂)₄ → Hf(NMe₂)₃* + NMe₂*"}, {"sort": "an attack at the inhibitor's own N–H", "equation": "[C₇H₁₇NO₂Si]H* + Hf(NMe₂)₄ → [C₇H₁₇NO₂Si]Hf(NMe₂)₃* + HNMe₂", "outcome": "DFT converged a saddle, which in the learned potential leads from the whole precursor to the products. On the way in between the inhibitors, the potential found no hump that lay above both its own top of the reaction and a level 1.1 eV under the gas.", "values": [{"quantity": "energy of the saddle, from the layer and the gas apart", "eV": {"r²SCAN+rVV10": 0.15, "optB88-vdW": -0.06, "rev-vdW-DF2": 0.27}, "agreement": "The slab's 3 methods with dispersion disagree on the sign, and span 0.33 eV, or 220% of r²SCAN+rVV10's value."}, {"quantity": "barrier, from the bound precursor to the saddle", "eV": {"r²SCAN+rVV10": 0.87, "optB88-vdW": 0.85, "rev-vdW-DF2": 0.89}, "agreement": "The slab's 3 methods with dispersion span 0.04 eV, or 5% of r²SCAN+rVV10's value."}, {"quantity": "reaction energy with all the products on the surface, from the layer and the gas apart", "eV": {"r²SCAN+rVV10": -0.42, "optB88-vdW": -0.69, "rev-vdW-DF2": -0.29}, "agreement": "The slab's 3 methods with dispersion agree on the sign, and span 0.40 eV, or 95% of r²SCAN+rVV10's value."}, {"quantity": "reaction energy with its last product in the gas, from the layer and the gas apart", "eV": {"r²SCAN+rVV10": 0.26, "optB88-vdW": 0.02, "rev-vdW-DF2": 0.27}, "agreement": "The slab's 3 methods with dispersion agree on the sign, and span 0.25 eV, or 96% of r²SCAN+rVV10's value."}], "states": [{"state": "the reaction's top", "energy_eV": 0.15, "lengths_Å": {"H96–N161": 1.32, "Hf159–N85": 2.26, "N85–H96": 1.3, "Hf159–N161": 2.34}, "height_of_its_Hf_above_the_undisturbed_layer's_highest_heavy_atom_Å": 1.4, "bonded_neighbours_Å": {"N85": "H97 1.01, H96 1.30, C86 1.46, Hf159 2.26", "H96": "N85 1.30, N161 1.32, Hf159 2.27", "Hf159": "N179 2.04, N170 2.05, N188 2.06, N85 2.26, N161 2.34, H96 2.27", "N161": "H96 1.32, C160 1.45, C162 1.45, Hf159 2.34"}, "bader_charges_e": {"N85": -1.27, "H96": 0.47, "Hf159": 2.47, "N161": -1.23}, "work_function_eV": 2.85, "dipole_e_Å": 1.8}, {"state": "the products on the surface", "energy_eV": -0.42, "lengths_Å": {"H96–N161": 1.02, "Hf159–N85": 2.07, "N85–H96": 2.26, "Hf159–N161": 2.6}, "height_of_its_Hf_above_the_undisturbed_layer's_highest_heavy_atom_Å": 1.1, "bonded_neighbours_Å": {"N85": "H97 1.01, C86 1.46, Hf159 2.07", "H96": "N161 1.02", "Hf159": "N179 2.05, N188 2.07, N170 2.07, N85 2.07, N161 2.60", "N161": "H96 1.02, C160 1.46, C162 1.46, Hf159 2.60"}, "bader_charges_e": {"N85": -1.3, "H96": 0.38, "Hf159": 2.45, "N161": -1.11}, "work_function_eV": 2.82, "dipole_e_Å": 1.83}, {"state": "the surface without what leaves", "energy_eV": 0.26, "lengths_Å": {"Hf159–N85": 2.03}, "height_of_its_Hf_above_the_undisturbed_layer's_highest_heavy_atom_Å": 0.8, "bonded_neighbours_Å": {"N85": "H97 1.01, C86 1.46, Hf159 2.03", "Hf159": "N85 2.03, N188 2.03, N179 2.04, N170 2.05"}, "bader_charges_e": {"N85": -1.33, "Hf159": 2.41}, "work_function_eV": 2.68, "dipole_e_Å": 1.94}], "positions_Å": {"the reaction's top": "N85 7.35 14.07 17.67; C86 6.59 13.92 16.43; H96 8.02 13.09 18.20; H97 8.02 14.82 17.56; Hf159 6.50 13.76 19.74; C160 8.53 11.09 19.40; N161 8.44 12.54 19.32; C162 9.74 13.14 19.57; H163 7.57 10.63 19.17; H164 9.28 10.69 18.70; H165 8.83 10.76 20.40; H166 10.11 12.91 20.58; H167 9.68 14.23 19.49; H168 10.50 12.78 18.86; C169 5.64 11.18 21.17; N170 5.29 12.16 20.17; C171 3.97 11.91 19.64; H172 5.66 10.16 20.75; H173 6.63 11.37 21.59; H174 4.92 11.17 22.00; H175 3.65 12.72 18.97; H176 3.22 11.84 20.44; H177 3.92 10.97 19.07; C178 8.10 13.88 22.36; N179 7.32 14.63 21.39; C180 7.16 16.01 21.82; H181 8.25 12.85 22.03; H182 7.60 13.85 23.34; H183 9.09 14.33 22.52; H184 6.57 16.57 21.10; H185 6.65 16.07 22.80; H186 8.13 16.51 21.93; C187 5.17 16.38 18.42; N188 5.14 15.24 19.30; C189 4.02 15.34 20.22; H190 6.02 16.32 17.74; H191 4.25 16.45 17.81; H192 5.24 17.33 18.98; H193 4.00 14.50 20.91; H194 4.06 16.27 20.82; H195 3.05 15.35 19.68"}, "notes_on_the_results": {"doubts": ["The search met a form of the layer that lies 0.22 eV below the one that it was given, and its energies count from that."]}}], "rates": {"celsius": [150, 250, 350], "gas_pressure_Pa": 10, "log10_collisions_with_a_site_per_second": [4.1, 4.1, 4.0], "the_whole_molecule": {"vibrations": "estimated", "entropy_of_adsorption_J_per_mol_K_at_250_C_and_1_bar": -215, "desorption": {"log10_rate_constant_per_second": {"r²SCAN+rVV10": [11.9, "at once", "at once"], "rev-vdW-DF2": ["at once", "at once", "at once"], "optB88-vdW": [9.6, 11.4, 12.6]}}, "log10_share_of_sites_taken_if_it_did_not_react": {"r²SCAN+rVV10": [-7.8, -9.2, -10.2], "rev-vdW-DF2": [-8.9, -10.2, -11.0], "optB88-vdW": [-5.5, -7.3, -8.6], "spread": [3.4, 2.9, 2.4]}}, "reactions": [{"equation": "Hf(NMe₂)₄ → C₈H₂₃HfN₄* + H*, by C–H scission", "note": "By r²SCAN+rVV10 at 250 °C its H could return within a second, so its rate holds only if that H is carried off.", "vibrations": "estimated", "over_its_transition_state_from_the_bound_molecule": {"log10_prefactor_per_second_at_250_C": 9.6, "log10_rate_constant_per_second": {"r²SCAN+rVV10": [-8.4, -5.0, -2.6], "rev-vdW-DF2": [-11.1, -7.2, -4.5], "optB88-vdW": [-11.2, -7.2, -4.5], "spread": [2.8, 2.2, 1.9]}}, "log10_rate_per_site_per_second_if_it_were_the_only_reaction": {"r²SCAN+rVV10": [-16.2, -14.2, -12.8], "rev-vdW-DF2": [-20.1, -17.3, -15.4], "optB88-vdW": [-16.7, -14.6, -13.1], "spread": [3.9, 3.1, 2.6]}}, {"equation": "Hf(NMe₂)₄ → Hf(NMe₂)₃* + NMe₂*"}, {"equation": "[C₇H₁₇NO₂Si]H* + Hf(NMe₂)₄ → [C₇H₁₇NO₂Si]Hf(NMe₂)₃* + HNMe₂, where the inhibitor's group is in square brackets", "vibrations": "estimated", "over_its_transition_state_from_the_bound_molecule": {"log10_prefactor_per_second_at_250_C": 10.9, "arrhenius_activation_energy_eV_at_250_C": {"r²SCAN+rVV10": 0.69, "rev-vdW-DF2": 0.71, "optB88-vdW": 0.67}, "log10_rate_constant_per_second": {"r²SCAN+rVV10": [2.7, 4.3, 5.3], "rev-vdW-DF2": [2.4, 4.0, 5.2], "optB88-vdW": [2.9, 4.4, 5.5], "spread": [0.5, 0.4, 0.3]}}, "log10_reverse_rate_constant_per_second": {"r²SCAN+rVV10": [7.8, 8.8, 9.5], "rev-vdW-DF2": [7.9, 8.9, 9.6], "optB88-vdW": [7.1, 8.3, 9.1], "spread": [0.8, 0.6, 0.5]}, "desorption_of_its_by_product": {"log10_prefactor_per_second_at_250_C": 18.5, "arrhenius_activation_energy_eV_at_250_C": {"r²SCAN+rVV10": 0.57, "optB88-vdW": 0.6}, "log10_rate_constant_per_second": {"r²SCAN+rVV10": [11.7, 13.0, "at once"], "rev-vdW-DF2": ["at once", "at once", "at once"], "optB88-vdW": [11.3, 12.7, "at once"]}}, "log10_chance_that_a_colliding_molecule_reacts_before_it_leaves": {"r²SCAN+rVV10": [-9.2, -9.0, -8.9], "rev-vdW-DF2": [-10.6, -10.2, -9.8], "optB88-vdW": [-6.7, -7.0, -7.1], "spread": [3.9, 3.2, 2.7]}, "log10_rate_per_site_per_second_if_it_were_the_only_reaction": {"r²SCAN+rVV10": [-5.1, -5.0, -4.8], "rev-vdW-DF2": [-6.5, -6.1, -5.8], "optB88-vdW": [-2.5, -2.9, -3.1], "spread": [4.0, 3.2, 2.7]}}]}}, "on_the_layer_with_one_molecule_missing": {"the_layer_alone": {"room_above_the_roomiest_site_Å": 4.9, "work_function_eV": 3.13, "dipole_e_Å": 1.57}, "binding": {"doubts": ["Some of these results are doubtful; see the notes after them."], "value": {"quantity": "adsorption energy of the whole precursor, which is negative where it binds", "eV": {"r²SCAN+rVV10": -2.53, "optB88-vdW": -2.18, "rev-vdW-DF2": -2.02}, "agreement": "The slab's 3 methods with dispersion agree on the sign, and span 0.51 eV, or 20% of r²SCAN+rVV10's value."}, "held_by": "bonding of its N to the face's W, bonding of its Hf to the face's W and hydrogen bonding of its N to an inhibitor's H", "shortest_distances_Å": {"its Hf to the face's W": 3.13, "its N to the face's W": 2.24}, "height_of_its_Hf_above_the_undisturbed_layer's_highest_heavy_atom_Å": -1.7, "bader_charge_of_the_bound_molecule_e": -0.32, "notes_on_the_results": {"doubts": ["The search moved inhibitors by up to 1.7 Å across the face, and the energies include that. No barrier to those moves was calculated, so the layer may block more than this shows."]}}, "reactions": [{"sort": "scission of one of its C–H bonds", "equation": "Hf(NMe₂)₄ → C₈H₂₃HfN₄* + H*, by C–H scission", "outcome": "DFT converged a saddle. On the way in between the inhibitors, the potential found no hump that lay above both its own top of the reaction and a level 1.1 eV under the gas.", "doubts": ["Some of these results are doubtful; see the notes after them."], "values": [{"quantity": "energy of the saddle, from the layer and the gas apart", "eV": {"r²SCAN+rVV10": -1.95, "optB88-vdW": -1.52, "rev-vdW-DF2": -1.44}, "agreement": "The slab's 3 methods with dispersion agree on the sign, and span 0.51 eV, or 26% of r²SCAN+rVV10's value."}, {"quantity": "barrier, from the bound precursor to the saddle", "eV": {"r²SCAN+rVV10": 0.58, "optB88-vdW": 0.66, "rev-vdW-DF2": 0.58}, "agreement": "The slab's 3 methods with dispersion span 0.08 eV, or 14% of r²SCAN+rVV10's value."}, {"quantity": "that top less the same reaction's on the clean face, each from its own reactants apart, in its own cell and at its own best site, which needn't be the same one", "eV": {"r²SCAN+rVV10": 1.67, "optB88-vdW": 1.4, "rev-vdW-DF2": 1.59}, "agreement": "The slab's 3 methods with dispersion agree on the sign, and span 0.27 eV, or 16% of r²SCAN+rVV10's value."}, {"quantity": "reaction energy with all the products on the surface, from the layer and the gas apart", "eV": {"r²SCAN+rVV10": -3.34, "optB88-vdW": -2.64, "rev-vdW-DF2": -2.65}, "agreement": "The slab's 3 methods with dispersion agree on the sign, and span 0.70 eV, or 21% of r²SCAN+rVV10's value."}], "states": [{"state": "the reaction's top", "energy_eV": -1.95, "lengths_Å": {"C152–H158": 1.51, "H158–W67": 1.82, "C152–W67": 2.32}, "height_of_its_Hf_above_the_undisturbed_layer's_highest_heavy_atom_Å": -1.9, "bonded_neighbours_Å": {"W67": "H158 1.82, N151 2.31, C152 2.32, 10 W at 2.69 to 3.21", "C152": "H156 1.09, H157 1.09, N151 1.43, W67 2.32", "H158": "W67 1.82"}, "bader_charges_e": {"W67": 0.28, "C152": 0.21, "H158": -0.17}, "work_function_eV": 2.68, "dipole_e_Å": 1.94}, {"state": "the products on the surface", "energy_eV": -3.34, "lengths_Å": {"C152–H158": 3.33, "H158–W67": 2.08, "C152–W67": 2.36}, "height_of_its_Hf_above_the_undisturbed_layer's_highest_heavy_atom_Å": -1.9, "bonded_neighbours_Å": {"W67": "H158 2.08, N151 2.19, C152 2.36, 10 W at 2.70 to 3.19", "C152": "H157 1.10, H156 1.20, N151 1.47, W67 2.36, W71 2.36, W72 2.54", "H158": "W68 1.90, W84 2.04, W67 2.08"}, "bader_charges_e": {"W67": 0.4, "C152": -0.17, "H158": -0.51}, "work_function_eV": 2.74, "dipole_e_Å": 1.9}], "positions_Å": {"the reaction's top": "W65 2.12 6.56 12.81; W66 -0.61 8.23 12.71; W67 -0.76 10.92 12.80; Hf122 0.47 7.63 15.34; C123 -0.36 5.75 17.57; N124 -0.84 6.42 16.37; C125 -2.24 6.12 16.19; H126 -1.02 5.97 18.43; H127 0.64 6.08 17.83; H128 -0.35 4.66 17.45; H129 -2.42 5.03 16.12; H130 -2.84 6.49 17.04; H131 -2.63 6.56 15.27; C132 3.63 7.20 15.55; N133 2.38 6.63 15.06; C134 2.27 5.31 15.70; H135 3.81 8.20 15.13; H136 4.48 6.56 15.26; H137 3.61 7.28 16.65; H138 1.29 4.89 15.50; H139 3.03 4.63 15.28; H140 2.43 5.38 16.79; C141 0.13 8.85 18.23; N142 0.97 8.70 17.06; C143 2.12 9.56 17.20; H144 -0.76 8.23 18.17; H145 0.67 8.59 19.16; H146 -0.20 9.90 18.35; H147 2.75 9.53 16.32; H148 2.73 9.27 18.07; H149 1.82 10.61 17.37; C150 -2.10 9.55 15.46; N151 -0.84 9.58 14.68; C152 -0.10 10.76 15.01; H153 -2.82 8.89 14.96; H154 -2.52 10.55 15.54; H155 -1.91 9.16 16.47; H156 0.99 10.64 15.04; H157 -0.47 11.25 15.91; H158 -0.45 12.00 14.23"}, "notes_on_the_results": {"doubts": ["Its saddle wasn't followed down to the reactants and the products."]}}], "not_searched": ["No further reaction was searched, since in the learned potential the precursor reacts freely with the face itself."], "rates": {"celsius": [150, 250, 350], "gas_pressure_Pa": 10, "log10_collisions_with_a_site_per_second": [4.1, 4.1, 4.0], "the_whole_molecule": {"vibrations": "estimated", "entropy_of_adsorption_J_per_mol_K_at_250_C_and_1_bar": -327, "desorption": {"log10_prefactor_per_second_at_250_C": 25.0, "arrhenius_activation_energy_eV_at_250_C": {"r²SCAN+rVV10": 2.5, "rev-vdW-DF2": 1.99, "optB88-vdW": 2.15}, "log10_rate_constant_per_second": {"r²SCAN+rVV10": [-4.8, 0.9, 4.7], "rev-vdW-DF2": [1.2, 5.8, 8.8], "optB88-vdW": [-0.7, 4.2, 7.5], "spread": [6.0, 4.9, 4.1]}}, "log10_share_of_sites_taken_if_it_did_not_react": {"r²SCAN+rVV10": [0.0, 0.0, -0.8], "rev-vdW-DF2": [0.0, -1.7, -4.8], "optB88-vdW": [0.0, -0.4, -3.5], "spread": [0.0, 1.7, 4.0]}}, "reactions": [{"equation": "Hf(NMe₂)₄ → C₈H₂₃HfN₄* + H*, by C–H scission", "vibrations": "estimated", "over_its_transition_state_from_the_bound_molecule": {"log10_prefactor_per_second_at_250_C": 14.0, "arrhenius_activation_energy_eV_at_250_C": {"r²SCAN+rVV10": 0.53, "rev-vdW-DF2": 0.53, "optB88-vdW": 0.61}, "log10_rate_constant_per_second": {"r²SCAN+rVV10": [7.7, 8.9, 9.7], "rev-vdW-DF2": [7.6, 8.8, 9.7], "optB88-vdW": [6.7, 8.1, 9.0], "spread": [1.0, 0.8, 0.7]}}, "log10_reverse_rate_constant_per_second": {"r²SCAN+rVV10": [-3.0, 0.2, 2.4], "rev-vdW-DF2": [-0.8, 2.0, 4.0], "optB88-vdW": [0.2, 2.8, 4.6], "spread": [3.2, 2.6, 2.2]}, "log10_chance_that_a_colliding_molecule_reacts_before_it_leaves": {"r²SCAN+rVV10": [0.0, 0.0, 0.0], "rev-vdW-DF2": [0.0, 0.0, -0.1], "optB88-vdW": [0.0, 0.0, 0.0], "spread": [0.0, 0.0, 0.1]}, "log10_rate_per_site_per_second": {"r²SCAN+rVV10": [4.1, 4.1, 4.0], "rev-vdW-DF2": [4.1, 4.1, 4.0], "optB88-vdW": [4.1, 4.1, 4.0], "spread": [0.0, 0.0, 0.0]}}]}}, "run_times": ["annealing of the layer with the learned potential PET-MAD and D3(BJ), 2 runs (121 to 158 atoms): 419 to 1,307 s each on 16 vCPUs (AMD EPYC).", "search for the precursor's poses on the layer with the learned potential PET-MAD and D3(BJ), 2 runs (158 to 195 atoms): 1,006 to 1,190 s each on 16 vCPUs (AMD EPYC).", "search for the precursor's reaction in the layer with the learned potential PET-MAD and D3(BJ), 4 runs (158 to 195 atoms): 2,904 to 7,163 s each on 16 vCPUs (AMD EPYC, Intel Xeon).", "r²SCAN+rVV10 relaxation of a molecule in the DFT code, with the learned potential PET-MAD choosing the steps (37 atoms): 101 s on 16 vCPUs (AMD EPYC).", "r²SCAN+rVV10 single point of a molecule in the DFT code, with a search for lower electronic states (37 atoms): 54 s on 16 vCPUs (AMD EPYC).", "r²SCAN+rVV10 relaxation, with the learned potential PET-MAD choosing the steps, 18 runs (121 to 195 atoms): 127 to 1,375 s each on 16 vCPUs (AMD EPYC, Intel Xeon).", "anneals by molecular dynamics, and relaxations with a learned potential, and not DFT, 8 runs (158 to 195 atoms): 137 to 239 s each on one shared H100.", "r²SCAN+rVV10 single point, with a search for lower electronic states, 13 runs (121 to 195 atoms): 854 to 4,238 s each on 16 vCPUs (AMD EPYC, Intel Xeon).", "r²SCAN+rVV10 search for a saddle in the DFT code, with the learned potential PET-MAD choosing the steps, 7 runs (158 to 195 atoms): 372 to 1,424 s each on 16 vCPUs (AMD EPYC, Intel Xeon).", "r²SCAN+rVV10 relaxation, with the learned potential PET-MAD choosing the steps, 2 runs (195 atoms): 663 to 821 s each on 32 vCPUs (AMD EPYC).", "r²SCAN+rVV10 single point, with a search for lower electronic states, 2 runs (195 atoms): 640 to 1,125 s each on 32 vCPUs (AMD EPYC, Intel Xeon).", "r²SCAN+rVV10 relaxation of a molecule in the DFT code, with the learned potential PET-MAD choosing the steps (10 atoms): 20 s on 8 vCPUs (AMD EPYC).", "r²SCAN+rVV10 single point of a molecule in the DFT code, with a search for lower electronic states (10 atoms): 21 s on 8 vCPUs (AMD EPYC).", "rev-vdW-DF2 single point, with a search for lower electronic states, 11 runs (121 to 195 atoms): 497 to 2,566 s each on 16 vCPUs (AMD EPYC, Intel Xeon).", "optB88-vdW single point, with a search for lower electronic states, 11 runs (121 to 195 atoms): 424 to 2,537 s each on 16 vCPUs (AMD EPYC, Intel Xeon).", "rev-vdW-DF2 single point of a molecule in the DFT code, with a search for lower electronic states (37 atoms): 31 s on 16 vCPUs (AMD EPYC).", "optB88-vdW single point of a molecule in the DFT code, with a search for lower electronic states (37 atoms): 23 s on 16 vCPUs (AMD EPYC).", "rev-vdW-DF2 single point, with a search for lower electronic states, 2 runs (195 atoms): 427 to 529 s each on 32 vCPUs (AMD EPYC).", "optB88-vdW single point, with a search for lower electronic states, 2 runs (195 atoms): 609 to 695 s each on 32 vCPUs (AMD EPYC).", "rev-vdW-DF2 single point of a molecule in the DFT code, with a search for lower electronic states (10 atoms): 14 s on 8 vCPUs (AMD EPYC).", "optB88-vdW single point of a molecule in the DFT code, with a search for lower electronic states (10 atoms): 15 s on 8 vCPUs (AMD EPYC)."]}